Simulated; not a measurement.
{"series": "The ions of OsOₙ, in the gas", "what_changes": "the number of O ligands, n", "about": "These values are gathered from the members' own records, and the series may have further members that aren't given here. A pair of members is compared in the methods that have both. The methods disagree on it if two put it in opposite orders, each by more than any stated margin, and it's otherwise too close to tell if one is within that margin. Signs are counted likewise. A percentage is null where the mean size is within the margin. Agreement between methods doesn't show that they're right.", "quantities": [{"quantity": "the vertical ionisation energy, in eV", "methods_and_checks": ["Single points in PySCF, in a triple-zeta basis with diffuse functions (quadruple zeta for CCSD(T)), on ωB97X-D3(BJ) structures, with a shared spin–orbit shift and, unless the value is vertical, zero-point energy. A member may never have been made. The check that follows covers only the members that are marked as within it. On 24 measured vertical ionisation energies of transition metals' compounds (d⁰ and d¹⁰ halides and oxides, metallocenes and two carbonyls), ωB97M-V is off by a mean of 0.22 eV (2.3%), which passes the limit of 5% that was set beforehand, as do its trends."], "members": [{"member": "OsO", "note": "It's within the check. The methods disagree on the spin of OsO: the triplet is lower in B2GP-PLYP-D3(BJ), by up to 0.03 eV. The relaxed OsO is taken as the singlet in every method. The methods disagree on the spin of OsO: the quintet is lower in PBE0-D3(BJ) and r²SCAN-D4, by up to 0.13 eV. The relaxed OsO is taken as the singlet in every method. Its own record has more doubts."}, {"member": "OsO2", "note": "It's within the check.", "ωB97M-V": 10.43, "PBE0-D3(BJ)": 10.29, "r²SCAN-D4": 10.2, "B2GP-PLYP-D3(BJ)": 10.05, "CCSD(T)": 10.16}, {"member": "OsO3", "note": "It's within the check.", "ωB97M-V": 11.6, "PBE0-D3(BJ)": 11.43, "r²SCAN-D4": 11.23, "B2GP-PLYP-D3(BJ)": 11.42, "CCSD(T)": 11.32}, {"member": "OsO4", "note": "It's within the check. ωB97M-V's vertical ionisation energy is 0.39 eV (3%) above the measured value that our check had for this molecule. Either may be at fault. In the reference determinant of CCSD(T), OsO4⁺ at the neutral's structure is a mixture of spins (⟨S²⟩ is 0.96, against 0.75 for a pure doublet), which makes CCSD(T) and B2GP-PLYP-D3(BJ) less sure.", "ωB97M-V": 12.74, "PBE0-D3(BJ)": 12.64, "r²SCAN-D4": 12.55, "B2GP-PLYP-D3(BJ)": 13.32, "CCSD(T)": 12.77}]}, {"quantity": "the adiabatic ionisation energy, in eV", "methods_and_checks": ["Single points in PySCF, in a triple-zeta basis with diffuse functions (quadruple zeta for CCSD(T)), on ωB97X-D3(BJ) structures, with a shared spin–orbit shift and, unless the value is vertical, zero-point energy. A member may never have been made. Each ion has the lowest form that any start reached. Other isomers weren't searched for, and may lie lower. The check that follows covers only the members that are marked as within it. On 23 measured adiabatic ionisation energies of transition metals' compounds (small oxides, carbonyls, Cp compounds and three monofluorides), ωB97M-V is off by a mean of 0.22 eV (2.9%), which passes the limit of 5% that was set beforehand, as do its trends."], "members": [{"member": "OsO", "note": "The methods disagree on the spin of OsO: the triplet is lower in B2GP-PLYP-D3(BJ), by up to 0.03 eV. The relaxed OsO is taken as the singlet in every method. The methods disagree on the spin of OsO: the quintet is lower in PBE0-D3(BJ) and r²SCAN-D4, by up to 0.13 eV. The relaxed OsO is taken as the singlet in every method. Its own record has more doubts.", "ωB97M-V": 8.88, "PBE0-D3(BJ)": 8.65, "r²SCAN-D4": 8.79, "B2GP-PLYP-D3(BJ)": 8.86, "CCSD(T)": 8.84}, {"member": "OsO2", "note": "In ωB97M-V, OsO2⁺ is a mixture of spins (⟨S²⟩ is 0.90, against 0.75 for a pure doublet), and no energy is corrected for that.", "ωB97M-V": 9.99, "PBE0-D3(BJ)": 9.95, "r²SCAN-D4": 9.84, "B2GP-PLYP-D3(BJ)": 9.78, "CCSD(T)": 9.85}, {"member": "OsO3", "note": "In the reference determinant of B2GP-PLYP-D3(BJ), OsO3⁺ is a mixture of spins (⟨S²⟩ is 0.93, against 0.75 for a pure doublet), which makes B2GP-PLYP-D3(BJ) less sure.", "ωB97M-V": 11.37, "PBE0-D3(BJ)": 11.13, "r²SCAN-D4": 10.89, "B2GP-PLYP-D3(BJ)": 11.38, "CCSD(T)": 11.12}, {"member": "OsO4", "note": "The double hybrid lies 0.69 eV outside the other functionals' range for this value. Either side may be wrong, as where one determinant describes a species badly. In the reference determinant of CCSD(T), OsO4⁺ is a mixture of spins (⟨S²⟩ is 0.99, against 0.75 for a pure doublet), which makes CCSD(T) and B2GP-PLYP-D3(BJ) less sure.", "ωB97M-V": 12.4, "PBE0-D3(BJ)": 12.36, "r²SCAN-D4": 12.31, "B2GP-PLYP-D3(BJ)": 13.09, "CCSD(T)": 12.49}], "agreement": {"margin": 0.05, "all methods": {"on_each_member's_sign": {"agree": 4, "disagree": 0}, "on_each_pair's_order": {"agree": 6, "disagree": 0}}, "PBE0-D3(BJ) against ωB97M-V": {"on_each_member's_sign": {"agree": 4, "disagree": 0}, "on_each_pair's_order": {"agree": 6, "disagree": 0}, "mean_difference": -0.138, "mean_absolute_difference_as_percent_of_the_mean_size": 1.3, "mean_absolute_difference_in_changes_between_members_as_percent_of_their_mean_size": 6.6}, "r²SCAN-D4 against ωB97M-V": {"on_each_member's_sign": {"agree": 4, "disagree": 0}, "on_each_pair's_order": {"agree": 6, "disagree": 0}, "mean_difference": -0.203, "mean_absolute_difference_as_percent_of_the_mean_size": 1.9, "mean_absolute_difference_in_changes_between_members_as_percent_of_their_mean_size": 10.3}, "B2GP-PLYP-D3(BJ) against ωB97M-V": {"on_each_member's_sign": {"agree": 4, "disagree": 0}, "on_each_pair's_order": {"agree": 6, "disagree": 0}, "mean_difference": 0.117, "mean_absolute_difference_as_percent_of_the_mean_size": 2.2, "mean_absolute_difference_in_changes_between_members_as_percent_of_their_mean_size": 22.9}, "CCSD(T) against ωB97M-V": {"on_each_member's_sign": {"agree": 4, "disagree": 0}, "on_each_pair's_order": {"agree": 6, "disagree": 0}, "mean_difference": -0.085, "mean_absolute_difference_as_percent_of_the_mean_size": 1.2, "mean_absolute_difference_in_changes_between_members_as_percent_of_their_mean_size": 9.4}}}, {"quantity": "the adiabatic electron affinity, in eV", "methods_and_checks": ["Single points in PySCF, in a triple-zeta basis with diffuse functions (quadruple zeta for CCSD(T)), on ωB97X-D3(BJ) structures, with a shared spin–orbit shift and, unless the value is vertical, zero-point energy. A member may never have been made. Each ion has the lowest form that any start reached. Other isomers weren't searched for, and may lie lower. The check that follows covers only the members that are marked as within it. On 36 measured adiabatic electron affinities of transition metals' compounds (mostly oxides and carbonyls, with only two halides), ωB97M-V is off by a mean of 0.20 eV (9.8%), which passes the limit of 12% that was set beforehand, as do its trends."], "members": [{"member": "OsO", "note": "The methods disagree on the spin of OsO: the triplet is lower in B2GP-PLYP-D3(BJ), by up to 0.03 eV. The relaxed OsO is taken as the singlet in every method. The methods disagree on the spin of OsO: the quintet is lower in PBE0-D3(BJ) and r²SCAN-D4, by up to 0.13 eV. The relaxed OsO is taken as the singlet in every method. Its own record has more doubts."}, {"member": "OsO2", "ωB97M-V": 2.98, "PBE0-D3(BJ)": 2.8, "r²SCAN-D4": 2.69, "B2GP-PLYP-D3(BJ)": 2.82, "CCSD(T)": 2.91}, {"member": "OsO3", "ωB97M-V": 2.51, "PBE0-D3(BJ)": 2.47, "r²SCAN-D4": 2.37, "B2GP-PLYP-D3(BJ)": 2.19, "CCSD(T)": 2.32}, {"member": "OsO4", "ωB97M-V": 2.46, "PBE0-D3(BJ)": 2.28, "B2GP-PLYP-D3(BJ)": 1.9, "CCSD(T)": 2.13}]}, {"quantity": "the peak of the total cross section for ionisation by electrons, in Å²", "methods_and_checks": ["The binary-encounter-Bethe (BEB) model, on PySCF's Hartree–Fock orbitals with its threshold moved to DFT's ionisation energy, or on G₀W₀'s levels from ωB97X-D3(BJ). Both have core potentials beyond Ne. On 1 measured peak cross section of a transition metal's compound, BEB on Hartree–Fock's levels is off by 0.30 Å² (2.0%), but that is too few to judge."], "members": [{"member": "OsO", "note": "The methods disagree on the spin of OsO: the triplet is lower in B2GP-PLYP-D3(BJ), by up to 0.03 eV. The relaxed OsO is taken as the singlet in every method. The methods disagree on the spin of OsO: the quintet is lower in PBE0-D3(BJ) and r²SCAN-D4, by up to 0.13 eV. The relaxed OsO is taken as the singlet in every method. Its own record has more doubts.", "BEB on Hartree–Fock's levels": 6.92, "BEB on G₀W₀'s levels": 8.25}, {"member": "OsO2", "BEB on Hartree–Fock's levels": 7.08, "BEB on G₀W₀'s levels": 8.32}, {"member": "OsO3", "BEB on Hartree–Fock's levels": 7.46, "BEB on G₀W₀'s levels": 8.85}, {"member": "OsO4", "BEB on Hartree–Fock's levels": 8.53, "BEB on G₀W₀'s levels": 9.98}], "agreement": {"BEB on G₀W₀'s levels against BEB on Hartree–Fock's levels": {"on_each_member's_sign": {"agree": 4, "disagree": 0}, "on_each_pair's_order": {"agree": 6, "disagree": 0}, "mean_difference": 1.35, "mean_absolute_difference_as_percent_of_the_mean_size": 18.0, "mean_absolute_difference_in_changes_between_members_as_percent_of_their_mean_size": 13.2}}}, {"quantity": "the mean static electronic polarisability, in Å³", "methods_and_checks": ["ωB97M-V without its VV10 term, in PySCF, with all electrons in x2c-TZVPPall and diffuse functions. The polarisability is the electronic part alone, from the dipole in small static fields. The check that follows covers only the members that are marked as within it. On 16 measured polarisabilities (of hydrides, halides, three metallocenes and OsO4), ωB97M-V is off by a mean of 0.31 Å³ (3.6%), which passes the limit of 6% that was set beforehand, as do its trends."], "members": [{"member": "OsO", "note": "It's within the check. The methods disagree on the spin of OsO: the triplet is lower in B2GP-PLYP-D3(BJ), by up to 0.03 eV. The relaxed OsO is taken as the singlet in every method. The methods disagree on the spin of OsO: the quintet is lower in PBE0-D3(BJ) and r²SCAN-D4, by up to 0.13 eV. The relaxed OsO is taken as the singlet in every method. Its own record has more doubts.", "ωB97M-V": 7.82}, {"member": "OsO2", "ωB97M-V": 6.55}, {"member": "OsO3", "note": "It's within the check.", "ωB97M-V": 6.5}, {"member": "OsO4", "note": "It's within the check.", "ωB97M-V": 7.2}]}]}